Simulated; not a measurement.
{"formula": "SrAl4O7", "space_group": "Pmn2_1", "property": "surface energy and band edges", "of": {"face": "(0 1 1)", "terminations": ["SrAl2O3, with 2 O at 0.71 Å beneath it as cut", "O, with 2 Al at 0.83 Å beneath it as cut"]}, "method": {"name": "r²SCAN on a slab", "program": "dft"}, "notes": ["The cut isn't flat, but goes round some atoms.", "The cut breaks 6.6 Al–O (1.74 to 1.81 Å) and 3.3 Sr–O (2.38 to 2.68 Å) bonds per nm², for the two new faces together.", "The slab's two sides differ, so its energy and stress are their means, and any pair of numbers is in the order of the terminations.", "The slab is bare and stoichiometric. A learned potential (PET-OMat) chose its cut.", "The remaining notes are on the crystal's structure and ground state.", "The gap in r²SCAN is typically 20 to 30% too narrow, by our tests."], "caution": "Some of these results are doubtful; see the notes after them.", "values": {"mean_surface_energy_J_per_m2": null, "ionisation_energy_eV": null, "electron_affinity_eV": null}, "structure": {"cell": {"a": 12.759, "b": 5.13, "c": 4.879}, "sites": [["Sr", "2a", 0, 0.1382, 0], ["Al", "4b", 0.1186, 0.6739, 0.4429], ["Al", "4b", 0.249, 0.1751, 0.4315], ["O", "2a", 0, 0.794, 0.327], ["O", "4b", 0.1312, 0.7431, 0.7907], ["O", "4b", 0.1349, 0.3459, 0.3608], ["O", "4b", 0.2235, 0.8589, 0.2882]], "relaxed_in": "r²SCAN", "starting_structure": "a calculated one from the Alexandria database", "slab": {"atoms": 120, "thickness_A": 17.7, "surface_cell": {"a": 7.08, "b": 12.76, "gamma": 90.0}}}, "ground_state": {"method": "r²SCAN", "program": "dft", "energy_above_hull_meV_per_atom": 81, "magnetic_order": "none"}, "notes_on_the_results": {"notes": ["As cut, the slab has an electric field inside, from a polar cut or from charge that passes between its sides, and it wasn't relaxed. Another termination of this face needn't have one. Such a field tilts a slab's levels, and makes its energy depend on its thickness. So its figures are unreliable, and none is given as a value.", "The remaining notes are on the crystal's structure and ground state.", "Another structure of this formula, a measured one (COD 9007445) in space group C2/c, lies 68 meV per atom below the crystal."], "on_the_method": {"known_error": "None applies, since it gives no value."}}, "run_times": {"this_property": ["The learned potential PET-OMat, first guess at the structure, which DFT may not use (24 atoms): 9 s on 4 vCPUs (AMD EPYC).", "The learned potential PET-OMat, screening and relaxations of candidate slabs, 5 runs: from 98 s (at most 128 atoms, 1 face) to 14 min (at most 128 atoms, 13 faces) on 16 vCPUs (AMD EPYC), summing to 31 min.", "r²SCAN single point, 12 runs: from 7 s (24 atoms, 20 k-points, cell with vacuum) to 7.1 min (120 atoms, 40 k-points, cell with vacuum) on 16 vCPUs, summing to 15 min.", "r²SCAN single point, 7 runs: from 18 s (24 atoms, 9 k-points, cell with vacuum) to 45 s (24 atoms, 70 k-points) on 4 vCPUs (Intel Xeon), summing to 3.6 min.", "r²SCAN relaxation in a fixed cell, 7 runs (cell with vacuum): from 13 s (24 atoms, 16 k-points, 5 steps) to 88 s (120 atoms, 4 k-points, 8 steps) on 16 vCPUs, summing to 6.5 min.", "r²SCAN single point with band energies, 3 runs (cell with vacuum): from 79 s (48 atoms, 20 k-points, bands at 38 k-points) to 4.7 min (120 atoms, 10 k-points, bands at 18 k-points) on 16 vCPUs (Intel Xeon), summing to 8.6 min.", "r²SCAN single point with band energies, 2 runs (24 atoms, bands at 1 k-point): 12 s (18 k-points) and 15 s (24 k-points) on 4 vCPUs (Intel Xeon).", "HSE06 single point, 4 runs: from 7 s (24 atoms, 18 k-points) to 2.6 min (72 atoms, 3 k-points, cell with vacuum) on 16 vCPUs, summing to 5.0 min.", "Together these used 18 vCPU-hours.", "These runs were for 5 cuts of its faces together."]}}